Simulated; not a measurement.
{"formula": "CrTi3Se6", "space_group": "R-3", "property": "plasma frequency and Fermi velocity", "method": {"name": "r²SCAN", "program": "The DFT code and BoltzTraP2 26.3.1", "known_error": "In our tests on 28 metals, its plasma frequencies missed the measured ones by 13% in the median and were mostly too high, most of all in the magnets Fe and FeSn, at 1.7 and 2.6 times the measured."}, "notes": ["BoltzTraP2 interpolated the bands from 228 irreducible k-points. The sums over the Fermi surface are at 300 K, without spin–orbit coupling. The plasma frequency is Drude's, unscreened. All electrons are taken to have one mean free path λ, which isn't calculated. Correlations that make electrons heavier are left out.", "These are the figures of the magnetic order that is given, and can change much with that order.", "The remaining notes are on the crystal's structure and ground state.", "Without a U, r²SCAN can turn an insulating sulfide or selenide with moments into a metal, as r²SCAN did GaV₄S₈ in our tests, though most such metals had no gap in HSE06 either.", "r²SCAN can give a metal moments that are too large, or that the real one lacks, and can choose the wrong order."], "values": {"plasma_frequency_eV": 1.92, "rms_fermi_velocity_1e5_m_per_s": 2.5, "resistivity_times_mean_free_path_1e-16_ohm_m2": 34.9, "lowest_plasma_frequency_eV": 0.9, "highest_plasma_frequency_eV": 2.26, "resistivity_times_mean_free_path_along_best_axis_1e-16_ohm_m2": 25.5, "resistivity_times_mean_free_path_along_worst_axis_1e-16_ohm_m2": 135}, "structure": {"cell": {"a": 6.21, "c": 18.468}, "sites": [["Cr", "3a", 0, 0, 0], ["Ti", "3b", 0, 0, 0.5], ["Ti", "6c", 0, 0, 0.1697], ["Se", "18f", 0.0024, 0.3344, 0.0836]], "relaxed_in": "r²SCAN", "starting_structure": "a calculated one from the Open Quantum Materials Database"}, "ground_state": {"method": "r²SCAN", "program": "dft", "energy_above_hull_meV_per_atom": 0, "magnetic_order": "antiferromagnetic"}, "notes_on_the_results": {"notes": ["The plasma frequency is 2.26 eV in the ab plane and 0.90 along c, with a root mean square of 1.92. On their own k-mesh, these sums have 0.46 states per eV and atom at the Fermi level.", "The resistivity times λ is 25.5 × 10⁻¹⁶ Ω m² in the ab plane and 135 along c, with a harmonic mean of 34.9."]}, "run_times": {"this_property": ["r²SCAN single point with band energies, 5 runs (20 atoms, 256 k-points, spin-polarised): from 45 s (bands at 42 k-points) to 3.3 min (bands at 320 k-points) on 16 vCPUs (AMD EPYC), summing to 9.9 min.", "BoltzTraP2, band interpolation and Boltzmann transport, 3 runs (20 atoms, 16 bands): from 3 s (42 irreducible k-points) to 4 s (228 irreducible k-points) on 4 vCPUs (AMD EPYC), summing to 10 s.", "Together these used 2.6 vCPU-hours."]}}